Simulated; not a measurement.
{"series": "Al through monolayer 1H-WSe₂ with no defect, under biaxial tension", "what_changes": "the strain", "about": "These values are gathered from the members' own records, and the series may have further members that aren't given here. A pair of members is compared in the methods that have both. The methods disagree on it if two put it in opposite orders, each by more than any stated margin, and it's otherwise too close to tell if one is within that margin. Signs are counted likewise. A percentage is null where the mean size is within the margin. Agreement between methods doesn't show that they're right.", "quantities": [{"quantity": "the barrier for one neutral atom to pass through, from where it lands on the upper face (0 where it falls into the opening; a low one can hide a deep trap, as it leaves out the energy to get away), in eV", "methods_and_checks": ["Plane-wave PAW DFT in our DFT code, on a neutral, free-standing sheet. r²SCAN+rVV10 (in TaS₂ and NbS₂, rev-vdW-DF2) relaxed the minima and paths, which the learned potential PET-MAD-S 1.6 proposed, and the other functionals are single points at its structures. The barriers are unchecked, as we found no measured one for a metal's passage through a known opening. Against related measurements, mostly on supported sheets or bulk crystals, r²SCAN+rVV10 missed two of our marks. Taking a top under the free atom's energy plus 0.3 eV as passable, it gave 4 of 5 reported outcomes (3 of them inferred with DFT's help), but not the only one that was blocked, Au at bilayer silica. For K on graphene it gave a binding 46% (0.46 eV) stronger, and a height just over 7% lower, than those on graphite, against marks of 25% and 7%. It met our marks on 6 bond lengths in graphene's holes (1.2% off on average; 4 are EXAFS fits of N-doped carbon powders) and on adatoms' sites and magnetism (5 of 6 right, but not Co's site). The search can miss a lower path or minimum. A second one, with other random starts and twice the effort, moved 5 of 58 random cases' barriers by over 0.1 eV: one down by 0.4 eV (53%), and four up by 8 to 14%. Another learned potential led DFT to a barrier over 0.1 eV lower in 2 of 27 (by 4 to 5%), and to such a deeper minimum in 1 of 28 (by 7% of its binding). Cells about twice as large moved 10 barriers by 0.05 eV on average (1.5% of their mean, but 45% of the smallest), and their binding energies by up to 7%, though the cases that depend most on the k-mesh weren't among them. In 4 cases VASP, on the same structures, differed by up to 0.02 eV in the barrier (at most 8%) and up to 0.13 eV in the binding energy (29% of that one)."], "members": [{"member": "0%", "r²SCAN+rVV10": 2.29, "HSE06+rVV10": 2.27, "rev-vdW-DF2": 2.56, "RPBE": 2.54}, {"member": "2%", "note": "The program couldn't confirm that the top is a first-order saddle.", "r²SCAN+rVV10": 1.72, "HSE06+rVV10": 1.75, "rev-vdW-DF2": 1.87, "RPBE": 1.77}, {"member": "4%", "r²SCAN+rVV10": 1.49, "HSE06+rVV10": 1.5, "rev-vdW-DF2": 1.7, "RPBE": 1.67}, {"member": "6%", "note": "A trap lies on the path, out of which the atom has to climb about 2.2 eV in r²SCAN+rVV10, more than the barrier from above.", "r²SCAN+rVV10": 1.23, "HSE06+rVV10": 1.35, "rev-vdW-DF2": 1.36, "RPBE": 1.32}], "agreement": {"margin": 0.1, "all methods": {"on_each_member's_sign": {"agree": 4, "disagree": 0}, "on_each_pair's_order": {"agree": 5, "disagree": 0, "too_close_to_tell": 1}}, "HSE06+rVV10 against r²SCAN+rVV10": {"on_each_member's_sign": {"agree": 4, "disagree": 0}, "on_each_pair's_order": {"agree": 6, "disagree": 0}, "mean_difference": 0.035, "mean_absolute_difference_as_percent_of_the_mean_size": 2.7, "mean_absolute_difference_in_changes_between_members_as_percent_of_their_mean_size": 12.9}, "rev-vdW-DF2 against r²SCAN+rVV10": {"on_each_member's_sign": {"agree": 4, "disagree": 0}, "on_each_pair's_order": {"agree": 6, "disagree": 0}, "mean_difference": 0.19, "mean_absolute_difference_as_percent_of_the_mean_size": 11.3, "mean_absolute_difference_in_changes_between_members_as_percent_of_their_mean_size": 14.1}, "RPBE against r²SCAN+rVV10": {"on_each_member's_sign": {"agree": 4, "disagree": 0}, "on_each_pair's_order": {"agree": 5, "disagree": 0, "too_close_to_tell": 1}, "mean_difference": 0.143, "mean_absolute_difference_as_percent_of_the_mean_size": 8.5, "mean_absolute_difference_in_changes_between_members_as_percent_of_their_mean_size": 20.2}}}, {"quantity": "the atom's binding energy in the deepest minimum that was found at the opening with the sheet's atoms in their places, from the free atom (positive where it binds), in eV", "methods_and_checks": ["Plane-wave PAW DFT in our DFT code, on a neutral, free-standing sheet. r²SCAN+rVV10 (in TaS₂ and NbS₂, rev-vdW-DF2) relaxed the minima and paths, which the learned potential PET-MAD-S 1.6 proposed, and the other functionals are single points at its structures. The barriers are unchecked, as we found no measured one for a metal's passage through a known opening. Against related measurements, mostly on supported sheets or bulk crystals, r²SCAN+rVV10 missed two of our marks. Taking a top under the free atom's energy plus 0.3 eV as passable, it gave 4 of 5 reported outcomes (3 of them inferred with DFT's help), but not the only one that was blocked, Au at bilayer silica. For K on graphene it gave a binding 46% (0.46 eV) stronger, and a height just over 7% lower, than those on graphite, against marks of 25% and 7%. It met our marks on 6 bond lengths in graphene's holes (1.2% off on average; 4 are EXAFS fits of N-doped carbon powders) and on adatoms' sites and magnetism (5 of 6 right, but not Co's site). The search can miss a lower path or minimum. A second one, with other random starts and twice the effort, moved 5 of 58 random cases' barriers by over 0.1 eV: one down by 0.4 eV (53%), and four up by 8 to 14%. Another learned potential led DFT to a barrier over 0.1 eV lower in 2 of 27 (by 4 to 5%), and to such a deeper minimum in 1 of 28 (by 7% of its binding). Cells about twice as large moved 10 barriers by 0.05 eV on average (1.5% of their mean, but 45% of the smallest), and their binding energies by up to 7%, though the cases that depend most on the k-mesh weren't among them. In 4 cases VASP, on the same structures, differed by up to 0.02 eV in the barrier (at most 8%) and up to 0.13 eV in the binding energy (29% of that one)."], "members": [{"member": "0%", "r²SCAN+rVV10": 0.95, "HSE06+rVV10": 1.04, "rev-vdW-DF2": 0.89, "RPBE": 0.38}, {"member": "2%", "note": "The program couldn't confirm that the top is a first-order saddle.", "r²SCAN+rVV10": 1.22, "HSE06+rVV10": 1.33, "rev-vdW-DF2": 1.15, "RPBE": 0.64}, {"member": "4%", "note": "In its deepest minimum the guest has taken the site of one W, which it has pushed 1.7 Å away. That minimum still counts, as that atom keeps at least half of its bonds.", "r²SCAN+rVV10": 1.71, "HSE06+rVV10": 2.17, "rev-vdW-DF2": 1.14, "RPBE": 0.61}, {"member": "6%", "note": "In its deepest minimum the guest has taken the site of one W, which it has pushed 1.7 Å away. That minimum still counts, as that atom keeps at least half of its bonds.", "r²SCAN+rVV10": 2.78, "HSE06+rVV10": 3.31, "rev-vdW-DF2": 2.15, "RPBE": 1.63}], "agreement": {"margin": 0.1, "all methods": {"on_each_member's_sign": {"agree": 4, "disagree": 0}, "on_each_pair's_order": {"agree": 5, "disagree": 0, "too_close_to_tell": 1}}, "HSE06+rVV10 against r²SCAN+rVV10": {"on_each_member's_sign": {"agree": 4, "disagree": 0}, "on_each_pair's_order": {"agree": 6, "disagree": 0}, "mean_difference": 0.298, "mean_absolute_difference_as_percent_of_the_mean_size": 17.9, "mean_absolute_difference_in_changes_between_members_as_percent_of_their_mean_size": 27.9}, "rev-vdW-DF2 against r²SCAN+rVV10": {"on_each_member's_sign": {"agree": 4, "disagree": 0}, "on_each_pair's_order": {"agree": 5, "disagree": 0, "too_close_to_tell": 1}, "mean_difference": -0.333, "mean_absolute_difference_as_percent_of_the_mean_size": 20.0, "mean_absolute_difference_in_changes_between_members_as_percent_of_their_mean_size": 37.0}, "RPBE against r²SCAN+rVV10": {"on_each_member's_sign": {"agree": 4, "disagree": 0}, "on_each_pair's_order": {"agree": 5, "disagree": 0, "too_close_to_tell": 1}, "mean_difference": -0.85, "mean_absolute_difference_as_percent_of_the_mean_size": 51.1, "mean_absolute_difference_in_changes_between_members_as_percent_of_their_mean_size": 37.8}}}]}